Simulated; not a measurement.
{"formula": "Cs2Ti(IO3)6", "space_group": "R-3", "property": "lattice thermal conductivity", "of": {"temperature_K": 300}, "method": {"name": "the phonons' Boltzmann equation with three-phonon, four-phonon and isotope scattering, and wave-like tunnelling between branches, on forces from r²SCAN", "program": "The DFT code, phono3py 4.13 and FourPhonon 1.3, with our own scripts for the force constants", "known_error": "In our test of r²SCAN near 300 K on 44 crystals that are bonded in three dimensions, it lay typically 13% above single crystals' measured values and 50% above polycrystals', and one in ten was off by a factor of 2."}, "notes": ["The conductivity is a mean over directions, for the perfect lattice as it is at 0 K, whether or not that survives to this temperature.", "The force constants were fitted to the forces in 52 randomly displaced supercells, with Born charges found by perturbation theory with r²SCAN.", "The strongest bonds set the cubic forces' share, which says little of a loosely held atom.", "The carriers' medians are weighted by the heat that each mode carries, and that of the free path needn't be the product of the other two. These medians follow whichever modes still carry the heat, so more scattering can raise them.", "Branches are counted from the lowest at each wavevector.", "The phonons' mesh has 375 wavevectors, and a listed mode's share of the heat is that of all its equivalent wavevectors together. The modes nearest Γ also stand for the longer waves that the mesh misses, so their shares, and those of the lowest frequencies, depend on the mesh.", "Tunnelling between branches is in the conductivity, and is left out of the shares of the heat and of the medians.", "An element's sites are numbered in the order in which the structure lists them.", "Wavevectors q are in the reciprocal axes of the conventional cell.", "The values leave out spin–orbit coupling.", "The remaining notes are on the crystal's structure and ground state.", "In a wide-gap oxide of Ti, V, Nb, Ta, Mo or W, the gap in r²SCAN is typically 0 to 15% below the measured edge of absorption, by our tests."], "structure": {"cell": {"a": 11.715, "c": 11.699}, "sites": [["Cs", "6c", 0, 0, 0.3364], ["Ti", "3a", 0, 0, 0], ["I", "18f", 0.0244, 0.4061, 0.7741], ["O", "18f", 0.0359, 0.5736, 0.3623], ["O", "18f", 0.0468, 0.1492, 0.1016], ["O", "18f", 0.0554, 0.535, 0.1311]], "relaxed_in": "r²SCAN", "starting_structure": "a measured one from the Crystallography Open Database"}, "values": {"conductivity_W_per_m_K": 1.0, "conductivity_by_axis_W_per_m_K": {"a": 0.96, "b": 0.96, "c": 1.1}, "isotopically_pure_conductivity_W_per_m_K": 1.0, "conductivity_in_100_nm_grains_W_per_m_K": 0.9, "conductivity_by_axis_within_one_100_nm_grain_W_per_m_K": {"a": 0.85, "b": 0.85, "c": 1.0}, "frequency_below_which_heat_is_carried_in_100_nm_grains_cm-1": {"50%": 36, "90%": 232}, "percent_of_heat_by_the_lowest_three_branches_in_100_nm_grains": 62, "lattice_thermal_diffusivity_mm2_per_s": 0.54, "isochoric_heat_capacity_MJ_per_m3_K": 1.9, "heat_carriers": {"median_free_path_nm": 13, "median_speed_km_per_s": 1.8, "median_lifetime_ps": 7.2, "percent_of_heat_capacity_that_carries_half_the_heat": 0.63}, "frequency_below_which_heat_is_carried_cm-1": {"50%": 30, "90%": 176}, "percent_of_heat_by_frequency_cm-1": {"0 to 50": 70, "50 to 100": 14, "100 to 150": 5, "150 to 200": 2, "200 to 250": 2, "250 to 300": 1, "300 to 350": 2, "over 350": 5}, "percent_of_heat_by_branch": {"1": 24, "2": 24, "3": 21, "4": 1, "5": 1, "6": 1, "7 to 81": 28}, "modes_that_carry_the_most_heat": [{"branch": 3, "at": "q = (1/5, 0, 0)", "equivalent_wavevectors": 6, "frequency_cm-1": 23, "speed_km_per_s": 3.4, "lifetime_ps": 14, "percent_of_heat": 6.4}, {"branch": 1, "at": "q = (1/5, 0, 0)", "equivalent_wavevectors": 6, "frequency_cm-1": 12, "speed_km_per_s": 1.9, "lifetime_ps": 30, "percent_of_heat": 4.0}, {"branch": 2, "at": "q = (1/5, 0, 0)", "equivalent_wavevectors": 6, "frequency_cm-1": 14, "speed_km_per_s": 2.1, "lifetime_ps": 21, "percent_of_heat": 3.7}, {"branch": 3, "at": "q = (0, 1/5, 1/5)", "equivalent_wavevectors": 6, "frequency_cm-1": 29, "speed_km_per_s": 3.1, "lifetime_ps": 10, "percent_of_heat": 3.2}, {"branch": 2, "at": "q = (0, 1/5, 1/5)", "equivalent_wavevectors": 6, "frequency_cm-1": 19, "speed_km_per_s": 2.3, "lifetime_ps": 18, "percent_of_heat": 3.0}, {"branch": 1, "at": "q = (1/5, 0, 1/5)", "equivalent_wavevectors": 6, "frequency_cm-1": 18, "speed_km_per_s": 2.2, "lifetime_ps": 17, "percent_of_heat": 2.8}, {"branch": 3, "at": "q = (1/5, 0, 1/5)", "equivalent_wavevectors": 6, "frequency_cm-1": 27, "speed_km_per_s": 3.0, "lifetime_ps": 9.5, "percent_of_heat": 2.8}, {"branch": 2, "at": "q = (1/5, 0, 1/5)", "equivalent_wavevectors": 6, "frequency_cm-1": 20, "speed_km_per_s": 2.2, "lifetime_ps": 17, "percent_of_heat": 2.8}], "heat_capacity_weighted_anharmonic_linewidth_percent_of_frequency": 3.7, "cubic_forces_at_classical_thermal_displacements_percent_of_harmonic": 17, "four_phonon_percent_of_heat_carrying_phonons_scattering": 13, "tunnelling_percent_of_conductivity": 33}, "ground_state": {"method": "r²SCAN", "program": "dft", "energy_above_hull_meV_per_atom": 0, "magnetic_order": "none"}, "notes_on_the_results": {"notes": ["The conductivity would be 11% higher without four-phonon scattering, and unchanged in the relaxation-time approximation.", "Our own correction for the longest sound waves, which phono3py's mesh samples poorly, gives 10% of the conductivity.", "The grains' walls are taken to scatter every phonon. The conductivity in grains includes 0.34 W/(m K) of tunnelling, which was calculated again with the walls' scattering added to the modes' widths. The values by axis within one grain include tunnelling.", "Tunnelling isn't calculated again for the mean values without four-phonon scattering and with one isotope of each element, but is held at 0.34 W/(m K).", "By the fitted force constants, the lowest optical mode at Γ is 49 cm⁻¹, moving the atoms mostly perpendicular to c, with 66% of its kinetic energy on I and 34% on O (25% on O2); and the lowest mode of the waves that double the cell, at q = (1/2, 0, 1/2), is 36 cm⁻¹, with 54% of its kinetic energy on I, 34% on O (12% on O2 and 12% on O3) and 11% on Cs. Under 40 cm⁻¹ the fit can be off by tens of cm⁻¹, and can hide a weak instability. A mode can be low because its atoms are heavy, so these shares needn't show which atom is held most loosely.", "A separate calculation of its harmonic spectrum, by frozen waves, found no imaginary mode at its own wavevectors."]}, "run_times": {"this_property": ["Drawing of randomly displaced supercells: 3 s on 4 vCPUs (AMD EPYC).", "r²SCAN single point, 50 runs: from 10 s (108 atoms, 2 k-points) to 43 s (135 atoms, 4 k-points) on 16 vCPUs (AMD EPYC), summing to 16 min.", "r²SCAN single point, 6 runs: from 23 s (81 atoms, 2 k-points) to 28 s (108 atoms, 1 k-point) on 4 vCPUs (AMD EPYC), summing to 2.6 min.", "r²SCAN DFPT permittivity and Born charges with their ground state (27 atoms, 3×3×3 k-mesh, further k-points of its own for the field's response): 16 s on 16 vCPUs (AMD EPYC).", "phono3py and FourPhonon, phonon Boltzmann transport with three-phonon scattering and randomly sampled four-phonon processes, after a fit of force constants to given forces (27 atoms, 375 three-phonon q-points): 5.9 min on 16 vCPUs (AMD EPYC).", "Together these used 6.0 vCPU-hours."]}}